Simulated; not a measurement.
{"material": "amorphous SiO₂/largely crystalline HfO₂ with an oxide layer of 50% Mg and 50% Y", "family": "dipole layers between amorphous silica and largely crystalline hafnia", "design": {"dopant": "Mg", "codopant": "Y", "share": 50}, "added_cations_1e14_per_cm2": {"Mg": 3.63, "Y": 3.63}, "method": "Learned potentials made this structure. NEP89 quenched the two films, and PET-MAD relaxed them, and then, with every mass set to 25 u, melted the middle of the stack at 5000 K, held it at 3200 K for 4.5 ps, cooled it to 1400 K in 9 ps and then to 100 K, and relaxed it. r²SCAN at 500 eV (PAW, Γ point, dipole correction) then relaxed it for up to 12 steps, towards 0.12 eV/Å. Atoms tagged 0 stayed where the potentials put them, and those tagged 2 moved as one body. The undoped stacks' and crystalline oxides' values were calculated beforehand in the DFT code, with the same PAW files. A threshold shift is the vacuum step of a blank, which is the same stack with a layer of HfO₂, less this stack's.", "check_against_measurements": "This method missed its check: for six elements, differences between mean shifts were 0.32 V off, where 0.25 was allowed and predicting no change gives 0.44. That supports a large change's direction, and not its size. The other quantities are unchecked. Measured with Y alone, in other stacks: −0.14 V for 0.1 nm of its oxide, and −0.22 V for 0.7 nm (Zheng et al., IEEE Transactions on Electron Devices, 2022).", "limits": "There is no silicon channel, gate metal or fixed charge, and the layer was put at the interface by hand. The potentials have no explicit long-range electrostatics. PET-MAD's energies favour large dipoles more than r²SCAN's do, so it probably exaggerates differences between layers. The slab's free faces can set its gap. The melt's height is fixed by an assumed volume for each oxide, which the added thickness mostly repeats.", "note": "This is one small glass. Its step scatters from glass to glass by 0.6 to 1.2 V, depending on the layer, so only the mean of many is a prediction. A state's shares are as the DFT code divides it among the atoms, and another division would give other shares.", "zero_of_the_shifts": "The blank only adds HfO₂ to HfO₂, which should shift nothing, yet its vacuum step lies 0.26 ± 0.05 V from that of the stack with no layer, for an unknown cause. So the zero of these shifts is unsure by about that much, and those from the blank were mostly more negative than the measured ones.", "threshold_shift_of_all_cells_V": {"mean": -0.422, "standard_error": 0.072, "cells": 128, "mean_from_the_stack_with_no_layer": -0.158}, "r2SCAN": {"vacuum_step_hafnia_less_silica_eV": -1.202, "slab_gap_eV": 3.672, "highest_filled_state_shares": {"Si": 0.05, "O": 0.95, "Hf": 0.0, "Y": 0.0, "Mg": 0.01}, "lowest_empty_state_shares": {"Si": 0.02, "O": 0.45, "Hf": 0.49, "Y": 0.04, "Mg": 0.0}, "threshold_shift_V": -0.664, "largest_force_left_eV_per_angstrom": 0.065, "dopants": {"Mg": {"effective_coordination_number": 4.29, "oxygen_bond_angstrom": 2.015, "share_of_its_oxygens_on_Si": 0.67, "share_of_its_oxygens_on_Hf": 0.56}, "Y": {"effective_coordination_number": 4.74, "oxygen_bond_angstrom": 2.215, "share_of_its_oxygens_on_Si": 0.79, "share_of_its_oxygens_on_Hf": 0.53}}, "Si_O_Si_bridges": 35, "oxygens_on_one_Si": 26, "O_O_bonds": 0}, "structure_from_the_learned_potentials": {"cell_angstrom": [10.5, 10.5, 29.0], "elements": "Si O O O O Si O Si O O O O O O O O Si O O O O Si Si O Si Si Si Si O O O O O O O O O Si O O O Si Si O O O Si O Si Si Si Si O O Si O O O O O O O Si Si O O Si Si O Si O O O O O O O Hf O O O O O O Hf Hf Hf Hf Hf Hf Hf O O Hf Hf Hf Hf Hf Hf Hf Hf Hf Hf O O O O O Hf O O O Hf O O Hf O O O O O O O O O O O O O Hf O O Hf O O O O O Hf O O O O O O O O Y Mg Mg O O O Y O Y Mg O Mg O O Y", "tags": "000001100110010111111111100010001000000110111110011101001001010011111110221112121112121112222121111112212212211121221112221222122211222211122112111111111111111111", "positions_angstrom": [[9.438, 1.567, 7.501], [3.667, 6.087, 7.66], [10.252, 8.343, 5.88], [7.912, 2.169, 7.654], [0.241, 3.894, 8.782], [1.198, 6.931, 12.107], [9.022, 8.463, 16.123], [0.986, 3.529, 7.408], [6.335, 0.138, 7.415], [4.868, 4.167, 9.881], [6.121, 2.609, 11.724], [3.45, 8.221, 9.183], [4.907, 9.695, 5.523], [1.117, 1.623, 11.155], [9.073, 8.654, 8.38], [3.68, 2.236, 11.036], [2.66, 3.338, 14.601], [2.213, 2.688, 13.137], [1.708, 4.125, 10.881], [5.182, 8.698, 11.519], [2.668, 6.726, 12.662], [5.779, 5.363, 10.514], [8.433, 4.562, 15.94], [9.622, 4.75, 11.129], [0.396, 4.868, 10.131], [6.342, 1.71, 7.77], [2.511, 9.424, 8.593], [1.383, 8.343, 6.084], [1.042, 6.435, 10.494], [2.467, 2.821, 7.531], [5.47, 8.047, 7.464], [5.261, 2.635, 6.954], [8.551, 9.443, 13.086], [9.355, 0.16, 6.72], [1.267, 4.969, 6.734], [10.402, 2.577, 6.645], [9.43, 6.233, 9.12], [3.481, 10.419, 5.935], [10.253, 1.352, 8.895], [1.542, 10.059, 9.698], [8.172, 7.19, 11.21], [2.72, 5.62, 6.414], [7.785, 9.459, 16.48], [6.926, 5.089, 15.564], [5.783, 1.718, 9.302], [5.444, 6.665, 9.622], [2.199, 2.746, 11.486], [7.583, 8.795, 6.135], [6.082, 9.27, 6.6], [5.178, 2.69, 10.445], [4.776, 9.497, 12.838], [8.572, 5.836, 10.416], [2.229, 6.995, 5.65], [9.789, 10.414, 11.159], [9.071, 9.065, 6.791], [2.196, 9.582, 5.365], [0.418, 10.06, 13.925], [1.453, 8.596, 7.69], [3.56, 4.339, 5.747], [7.275, 4.934, 10.119], [3.37, 10.364, 7.575], [6.107, 10.494, 12.953], [4.518, 7.212, 8.472], [3.714, 2.834, 6.434], [5.868, 1.673, 15.307], [4.12, 3.94, 14.287], [10.084, 9.56, 12.605], [5.99, 5.524, 16.848], [4.542, 8.41, 14.058], [0.384, 0.62, 10.168], [3.62, 0.135, 12.983], [3.457, 1.497, 5.504], [0.307, 9.787, 21.609], [3.812, 2.013, 21.817], [0.337, 8.658, 17.975], [8.235, 0.458, 16.109], [9.295, 5.851, 16.49], [7.31, 0.54, 23.197], [5.609, 3.476, 20.023], [7.306, 9.786, 21.61], [4.565, 10.448, 17.277], [7.034, 5.846, 18.144], [2.052, 3.258, 20.027], [5.558, 6.947, 23.628], [7.261, 3.829, 18.976], [3.81, 0.539, 23.196], [0.538, 9.154, 15.934], [7.064, 10.371, 19.624], [0.271, 5.658, 15.052], [2.058, 8.378, 22.093], [9.059, 3.131, 22.113], [9.057, 4.505, 23.582], [2.06, 1.69, 23.633], [1.871, 7.21, 18.284], [5.559, 8.377, 22.093], [0.182, 9.91, 19.558], [1.825, 1.642, 17.45], [5.396, 1.772, 17.211], [4.429, 8.768, 16.115], [3.793, 3.985, 19.336], [3.913, 9.713, 19.39], [7.308, 5.797, 23.207], [3.808, 5.798, 23.207], [7.07, 1.821, 18.37], [9.058, 6.946, 23.628], [5.557, 9.752, 23.56], [0.155, 6.072, 18.899], [2.056, 4.505, 23.582], [5.56, 3.129, 22.114], [2.82, 5.504, 18.644], [5.561, 5.609, 12.066], [2.013, 0.382, 19.01], [0.308, 5.796, 23.206], [0.43, 2.94, 17.888], [3.806, 4.537, 21.628], [0.309, 0.54, 23.196], [0.365, 0.486, 16.721], [9.14, 0.583, 19.228], [2.047, 8.437, 19.967], [0.307, 4.538, 21.626], [5.558, 4.505, 23.581], [7.309, 4.539, 21.627], [3.574, 8.228, 17.901], [0.309, 2.015, 21.817], [9.061, 9.75, 23.561], [2.057, 6.946, 23.626], [5.608, 8.75, 19.979], [3.809, 7.261, 21.811], [0.308, 7.26, 21.809], [9.059, 8.376, 22.093], [1.768, 4.44, 15.294], [9.027, 3.539, 19.909], [2.06, 3.129, 22.113], [9.06, 1.689, 23.635], [7.308, 7.26, 21.81], [7.31, 2.015, 21.818], [8.297, 3.514, 17.157], [5.254, 0.714, 19.58], [0.354, 4.217, 19.461], [5.561, 1.69, 23.635], [2.06, 9.752, 23.561], [9.403, 4.128, 14.751], [9.158, 8.527, 20.024], [3.804, 9.786, 21.608], [0.194, 6.33, 13.24], [2.533, 9.513, 15.62], [1.228, 7.149, 16.189], [4.438, 6.164, 13.681], [9.11, 1.65, 17.456], [0.007, 7.758, 9.219], [5.409, 4.13, 17.525], [4.997, 6.638, 16.216], [6.448, 9.206, 15.612], [7.279, 9.061, 11.253], [0.557, 8.439, 11.91], [4.962, 1.994, 13.34], [7.301, 0.211, 14.394], [3.613, 2.51, 17.955], [2.187, 0.391, 14.195], [7.421, 9.151, 18.026], [2.615, 1.936, 15.458], [8.876, 7.299, 18.206]]}, "structure_after_r2SCAN": {"cell_angstrom": [10.5, 10.5, 29.0], "elements": "Si O O O O Si O Si O O O O O O O O Si O O O O Si Si O Si Si Si Si O O O O O O O O O Si O O O Si Si O O O Si O Si Si Si Si O O Si O O O O O O O Si Si O O Si Si O Si O O O O O O O Hf O O O O O O Hf Hf Hf Hf Hf Hf Hf O O Hf Hf Hf Hf Hf Hf Hf Hf Hf Hf O O O O O Hf O O O Hf O O Hf O O O O O O O O O O O O O Hf O O Hf O O O O O Hf O O O O O O O O Y Mg Mg O O O Y O Y Mg O Mg O O Y", "tags": "000001100110010111111111100010001000000110111110011101001001010011111110221112121112121112222121111112212212211121221112221222122211222211122112111111111111111111", "positions_angstrom": [[9.438, 1.567, 7.501], [3.667, 6.087, 7.66], [10.252, 8.343, 5.88], [7.912, 2.169, 7.654], [0.241, 3.894, 8.782], [1.286, 6.854, 12.011], [9.25, 8.233, 15.968], [0.986, 3.529, 7.408], [6.335, 0.138, 7.415], [4.845, 4.11, 9.863], [6.082, 2.589, 11.708], [3.45, 8.221, 9.183], [4.907, 9.695, 5.523], [1.063, 1.559, 11.203], [9.073, 8.654, 8.38], [3.649, 2.106, 10.918], [2.809, 3.171, 14.564], [2.317, 2.552, 13.113], [1.725, 4.027, 10.928], [5.294, 8.702, 11.319], [2.745, 6.653, 12.595], [5.802, 5.294, 10.446], [8.652, 4.305, 15.794], [9.639, 4.686, 11.101], [0.449, 4.776, 10.16], [6.342, 1.71, 7.77], [2.511, 9.424, 8.593], [1.383, 8.343, 6.084], [1.122, 6.322, 10.419], [2.467, 2.821, 7.531], [5.47, 8.047, 7.464], [5.261, 2.635, 6.954], [8.661, 9.298, 13.044], [9.355, 0.16, 6.72], [1.267, 4.969, 6.734], [10.402, 2.577, 6.645], [9.43, 6.233, 9.12], [3.481, 10.419, 5.935], [10.253, 1.352, 8.895], [1.566, 10.083, 9.688], [8.165, 7.072, 11.23], [2.72, 5.62, 6.414], [8.021, 9.231, 16.329], [7.128, 4.773, 15.436], [5.8, 1.684, 9.296], [5.456, 6.602, 9.576], [2.221, 2.624, 11.476], [7.583, 8.795, 6.135], [6.082, 9.27, 6.6], [5.146, 2.63, 10.425], [4.914, 9.384, 12.703], [8.583, 5.76, 10.382], [2.229, 6.995, 5.65], [9.8, 10.305, 11.103], [9.071, 9.065, 6.791], [2.196, 9.582, 5.365], [0.566, 9.894, 13.82], [1.453, 8.596, 7.69], [3.56, 4.339, 5.747], [7.293, 4.857, 10.033], [3.37, 10.364, 7.575], [6.25, 10.367, 12.875], [4.518, 7.212, 8.472], [3.714, 2.834, 6.434], [6.077, 1.444, 15.291], [4.266, 3.77, 14.241], [10.171, 9.435, 12.529], [6.212, 5.26, 16.71], [4.737, 8.254, 13.896], [0.371, 0.591, 10.153], [3.764, 0.016, 12.908], [3.457, 1.497, 5.504], [0.605, 9.487, 21.454], [4.11, 1.713, 21.663], [0.581, 8.395, 17.83], [8.476, 0.233, 15.988], [9.468, 5.64, 16.309], [7.608, 0.24, 23.043], [5.888, 3.189, 19.878], [7.604, 9.486, 21.456], [4.744, 10.184, 17.151], [7.267, 5.608, 17.994], [2.34, 2.955, 19.89], [5.856, 6.647, 23.474], [7.559, 3.603, 18.873], [4.108, 0.239, 23.042], [0.753, 8.922, 15.804], [7.384, 10.123, 19.495], [0.423, 5.477, 14.889], [2.356, 8.078, 21.939], [9.357, 2.831, 21.959], [9.355, 4.205, 23.428], [2.358, 1.39, 23.478], [2.088, 6.932, 18.119], [5.857, 8.077, 21.939], [0.465, 9.634, 19.415], [2.085, 1.377, 17.37], [5.654, 1.492, 17.213], [4.639, 8.556, 15.969], [4.065, 3.733, 19.215], [4.196, 9.395, 19.223], [7.606, 5.497, 23.053], [4.106, 5.498, 23.053], [7.395, 1.592, 18.294], [9.356, 6.646, 23.474], [5.855, 9.452, 23.406], [0.36, 5.82, 18.723], [2.354, 4.205, 23.428], [5.858, 2.829, 21.96], [2.964, 5.202, 18.565], [5.622, 5.537, 12.005], [2.294, 0.085, 18.904], [0.606, 5.496, 23.052], [0.704, 2.69, 17.766], [4.104, 4.237, 21.474], [0.607, 0.24, 23.042], [0.601, 0.231, 16.66], [9.43, 0.322, 19.131], [2.322, 8.124, 19.811], [0.605, 4.238, 21.472], [5.856, 4.205, 23.427], [7.607, 4.239, 21.473], [3.813, 7.929, 17.734], [0.607, 1.715, 21.663], [9.359, 9.45, 23.407], [2.355, 6.646, 23.472], [5.89, 8.463, 19.828], [4.107, 6.961, 21.657], [0.606, 6.96, 21.655], [9.357, 8.076, 21.939], [1.923, 4.284, 15.238], [9.337, 3.29, 19.764], [2.358, 2.829, 21.959], [9.358, 1.389, 23.481], [7.606, 6.96, 21.656], [7.608, 1.715, 21.664], [8.576, 3.291, 17.043], [5.547, 0.426, 19.351], [0.669, 3.983, 19.314], [5.859, 1.39, 23.481], [2.358, 9.452, 23.407], [9.624, 3.891, 14.597], [9.433, 8.251, 19.877], [4.102, 9.486, 21.454], [0.264, 6.271, 13.133], [2.733, 9.319, 15.484], [1.44, 6.923, 16.026], [4.509, 5.999, 13.622], [9.378, 1.412, 17.346], [0.024, 7.726, 9.21], [5.631, 3.886, 17.429], [5.232, 6.387, 16.062], [6.656, 8.99, 15.502], [7.407, 8.98, 11.149], [0.623, 8.347, 11.751], [5.113, 1.827, 13.362], [7.46, 0.042, 14.315], [3.869, 2.24, 17.866], [2.322, 0.236, 14.103], [7.691, 8.934, 17.886], [2.802, 1.751, 15.384], [9.102, 7.055, 18.044]]}, "run_times": ["melt and quench of 2 cells with the learned potential PET-MAD, 64 runs (162 atoms): 3,751 to 5,517 s each on 4 vCPUs (AMD EPYC).", "r²SCAN relaxation, 128 runs (162 atoms): 134 to 1,151 s each on 16 vCPUs (AMD EPYC, Intel Xeon).", "HSE06 single point, 4 runs (162 atoms): 426 to 586 s each on 16 vCPUs (AMD EPYC)."]}